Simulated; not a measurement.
{"what": "Modifying a surface, as before an etch: O replaced by 2 F, on bare rutile TiO₂(110)", "coverage": "4 exchanges in the cell, which is 3.5 per nm², or 2/3 for each (1×1) cell of the unreconstructed face", "series": "The coverage changes, through 1, 2, 3, 4, 6 and 9 in the cell.", "method": "Plane-wave PAW DFT in our DFT code, with a smooth cutoff centred on 570 eV, a Γ-centred 2×2 mesh, a dipole correction, and Gaussian smearing of 0.02 eV, extrapolated to zero. Slabs and gases were relaxed in r²SCAN+rVV10. RPBE, rev-vdW-DF2 and HSE06 are single points on the r²SCAN+rVV10 structures and lattice, and of those only rev-vdW-DF2 has dispersion. The cell keeps the untreated lattice, so a modified layer can be strained. Energies have no zero-point, thermal or spin–orbit terms, and none is a barrier. Each slab's energy had a search for lower electronic states, spin-polarised ones included (a lighter one in HSE06). Each gas is the lowest of a few shapes, in each functional's own lowest spin, which needn't be the measured ground state.", "starting_surface": "Ti₃₆H₁₂O₇₈, over 114.8 Å². The slab was cut from the bulk crystal, with 3 trilayers, of which the lowest is held. Its back has split water, which stands in for the crystal below. Binding on this face swings with the number of layers. On the bare slab, split water is bound about 0.1 eV (8%) more strongly than the mean for six and seven layers, and NH₃ within 2% of it. The slab's highest filled level lies in its lower half, about 0.3 eV inside the upper half's gap.", "search": "Basin hopping with short anneals, on the learned potentials PET-MAD-XS and PET-MAD-S (1.6), which have no spin, tried 10,547 structures, with the added atoms on the surface, in its bonds and beneath it. The lowest structures at a lower coverage (repeated at other sites) and with other added elements were also tried here, first on a learned potential. The surface's own atoms could move, but none was added or lost beyond the exchange, which fixes only the net composition. A structure didn't count if a molecule had come off, if two like added atoms had bonded, if one lay among the held atoms, or if it stood over 6 Å above the starting top. DFT calculated 16 of them and relaxed 15, with PET-MAD-S choosing the optimiser's steps. The lowest in this cell needn't be the real surface's form, nor one that it can reach.", "known_errors": "This surface's values haven't been checked against measurements. On elemental metals, r²SCAN+rVV10 overbound 14 measured adatoms by a mean 12% of their bonds (0.41 eV), and RPBE erred by 5%. Against nine measured enthalpies of reactions among main-group gases, the bare electronic energies were off by a mean 2% (0.16 eV) in r²SCAN+rVV10, 8% in RPBE, 5% in rev-vdW-DF2 and 2% in HSE06. Against four of tungsten's fluorides, which also lack spin–orbit coupling, r²SCAN+rVV10 overbound by a mean 7% (0.9 eV). Removal energies haven't been checked against measurements, and aren't etch rates. They can jump by several eV between coverages, with how well the hole heals. Of about 1,600 whose remaining atoms another calculation also reached, a fifth were over 10% lower with the rest in its lowest known form. RPBE's removal energies can be far below the others'. In one test each on Si, TiN and HfO₂, relaxing the slabs in RPBE at its own volume raised them by 1, 5 and 19% (up to 0.65 eV), which closed under a fifth of that difference. A second search, twice as hard and from another seed, ended over 0.05 eV a cell above or below the first in 3 of 78 plain overlayers, and in 33 of 76 rebuilt layers. Those 33 differed by a median 3% of the mean reaction energy (0.04 eV), and four by over 10%. On the same structures and one k-point, VASP differed from our DFT code by a mean 0.7% in both 173 reaction energies (0.01 eV) and 100 removal energies (0.03 eV).", "lowest_structure_in_r²SCAN+rVV10": "The added atoms lie on the surface, and break none of its back bonds.", "reaction_energies_eV (negative is downhill)": [{"reaction": "O(surface) + 2 HF(g) → 2 F(surface) + H₂O(g)", "mean_from_the_starting_surface": {"r²SCAN+rVV10": -1.76, "RPBE": -1.18, "rev-vdW-DF2": -1.52, "HSE06": -1.48}, "methods_on_its_sign": "they agree", "mean_from_3_to_4_in_the_cell": {"r²SCAN+rVV10": -1.48, "RPBE": -0.87, "rev-vdW-DF2": -1.24, "HSE06": -1.16}}, {"reaction": "O(surface) + F₂(g) → 2 F(surface) + 1/2 O₂(g)", "mean_from_the_starting_surface": {"r²SCAN+rVV10": -4.9, "RPBE": -4.22, "rev-vdW-DF2": -4.51, "HSE06": -4.68}, "methods_on_its_sign": "they agree"}], "taking_off_an_atom": {"about": "The energy to take one atom of the surface into the gas, alone or with ligands from within 5 Å. PET-MAD-S ranked up to 12 unlike atoms that have enough within that reach, mostly with only their own and the nearest others, and DFT relaxed what the easiest of those left behind. That had no further search, so each value is an upper bound on its reaction's energy in this cell. A lone atom was taken from a modified site. Bonds and moves are net changes, since a like atom can drop into the hole. Only these products were tried.", "from_this_surface": [{"leaves_as": "TiF₄(g)", "its_unpaired_electrons_in_r²SCAN+rVV10": 0, "energy_eV": {"r²SCAN+rVV10": 4.17, "RPBE": 1.03, "rev-vdW-DF2": 3.24, "HSE06": 2.92}, "methods_on_the_sign": "they agree", "bonds_cut": {"Ti–O": 4, "Ti–F": 4}, "its_ligands": "It had 2 of its 4 ligands, and took 2 from other atoms.", "atoms_tried": 7, "largest_move_of_the_rest_Å": 0.38}]}, "the_modified_layer": {"about": "All in r²SCAN+rVV10, as means over each group. For the surface's own atoms, two numbers are the values before and after the modification. Bonds are judged by distance. A back bond joins two of the starting surface's atoms, other than H and terminal groups, and counts as broken once it's 25% longer or another atom has gone into it. ICOHP (more negative for a stronger covalent bond, and not a bond energy) and the bond order ICOBI come from our DFT code's own, still provisional projection, and compare only between bonds of the same elements. Bader's charges are left out where their basins are in doubt. Löwdin's depend on the projection, and show only trends.", "added_atoms": [{"atoms": "4 F, bonded to 2 Ti", "height_over_those_Å": 1.27, "Bader_charge_e": -0.7, "Löwdin_charge_e": -0.46, "F–Ti": {"length_Å": 1.98, "range_Å": [1.95, 2.01], "ICOHP_eV": -3.29, "ICOBI": 0.39}}, {"atoms": "4 F, bonded to 1 Ti", "height_over_those_Å": 1.75, "Bader_charge_e": -0.58, "Löwdin_charge_e": -0.36, "F–Ti": {"length_Å": 1.753, "ICOHP_eV": -6.47, "ICOBI": 0.97}}], "lowest_and_highest_added_atom_over_the_starting_top_Å": [-0.05, 0.69], "mean_distance_to_the_nearest_like_added_atom_Å": {"F": 2.95}, "the_surface's_atoms": [{"atoms": "8 Ti, bonded to 1 F of the added atoms", "rise_Å": 0.12, "Bader_charge_e": [2.33, 2.39], "change_of_Löwdin_charge_e": 0.04, "back_bonds_an_atom": {"before": 5.5, "kept": 5.0, "lost_in_the_exchange": 0.5}, "kept_back_bonds": {"to": "O", "length_Å": [1.961, 1.984], "ICOHP_eV": [-4.24, -3.97], "ICOBI": [0.636, 0.588]}}, {"atoms": "2 Ti, bonded to 2 F of the added atoms", "rise_Å": -0.37, "Bader_charge_e": [2.34, 2.4], "change_of_Löwdin_charge_e": 0.08, "back_bonds_an_atom": {"before": 6.0, "kept": 4.0, "lost_in_the_exchange": 2.0}, "kept_back_bonds": {"to": "O", "length_Å": [2.059, 1.912], "ICOHP_eV": [-3.21, -4.81], "ICOBI": [0.433, 0.734]}}], "broken_back_bonds_in_the_cell": 0}, "levels_eV": {"about": "The edges are the highest filled and lowest empty levels on the mesh, from the vacuum over the top face. The whole slab's are often states of its untreated back, so the upper half's take only levels with a third or more of their weight above about the starting slab's middle, and can jump by 1 eV or more as a level crosses that share. They are a thin slab's, which may be surface states, and aren't the bulk's ionisation energy or electron affinity.", "edges": {"r²SCAN+rVV10": {"before": {"whole_slab": [-7.53, -5.29], "upper_half": [-7.93, -5.29]}, "after": {"whole_slab": [-8.62, -6.41], "upper_half": [-8.62, -6.2]}}, "HSE06": {"before": {"whole_slab": [-8.27, -4.87], "upper_half": [-8.65, -4.87]}, "after": {"whole_slab": [-9.43, -6.07], "upper_half": [-9.43, -5.85]}}}, "rise_of_the_vacuum_level_over_the_held_atoms'_potential": {"r²SCAN+rVV10": 1.19, "RPBE": 1.18, "rev-vdW-DF2": 1.13, "HSE06": 1.26}}, "other_structures": {"others_that_r²SCAN+rVV10_relaxed_to_within_0.01_to_0.2_eV_a_cell": 5, "some_with_other_sites_or_bonds (which needn't be the next lowest)": [{"r²SCAN+rVV10_energy_above_this_one_eV_a_cell": 0.19, "added_atoms": "4 F bonded to 1 Ti; 3 F bonded to 2 Ti; 1 F bonded to 3 Ti, with at least one of those over 0.6 Å above it. Broken bonds of the surface's own: 0."}]}, "structure": {"about": "Relaxed in r²SCAN+rVV10, in Cartesian Å, and without its 84 deepest atoms.", "cell": [[10.972, 0.0, 0.0], [3.312, 10.46, 0.0], [0.0, 0.0, 30.0]], "added": ["F 3.31 10.43 12.77", "F 7.14 5.20 12.77", "F 9.55 6.96 12.75", "F 2.41 1.73 12.75", "F 6.71 0.88 12.04", "F 2.88 6.11 12.04", "F 9.05 2.59 12.03", "F 5.22 7.82 12.03"], "others": ["O 11.45 4.35 12.03", "O 7.62 9.58 12.03", "Ti 3.32 10.44 11.01", "Ti 7.15 5.21 11.01", "Ti 9.55 6.97 11.00", "Ti 2.41 1.73 11.00", "Ti 8.75 10.40 10.90", "Ti 12.58 5.17 10.90", "Ti 10.34 3.52 10.88", "Ti 6.51 8.75 10.88", "O 10.02 8.88 10.87", "O 2.88 3.65 10.87", "O 11.52 6.84 10.87", "O 4.38 1.61 10.87", "O 9.02 0.12 10.86", "O 5.19 5.35 10.86", "O 2.86 8.53 10.86", "O 6.69 3.30 10.86", "O 11.42 1.88 10.84", "O 7.59 7.11 10.84", "O 5.26 10.29 10.83", "O 9.09 5.06 10.83", "Ti 4.05 6.96 10.65", "Ti 7.88 1.73 10.65", "Ti 4.78 3.48 10.54", "Ti 11.93 8.71 10.54", "O 11.47 4.35 9.54", "O 7.64 9.58 9.54", "O 9.05 2.58 9.51", "O 5.22 7.81 9.51", "O 6.71 0.87 9.51", "O 2.88 6.10 9.51", "O 2.42 1.75 8.84", "O 9.56 6.98 8.84", "O 7.13 5.20 8.83", "O 14.27 10.43 8.83", "O 4.78 3.48 8.78", "O 11.92 8.71 8.78"]}, "run_times": ["r²SCAN+rVV10 relaxation of the starting surface in our DFT code, with other functionals' single points (126 atoms): 2,396 s on 16 vCPUs (Intel Xeon).", "r²SCAN+rVV10 relaxations of a gas in our DFT code, with other functionals' single points, 5 runs (2 to 5 atoms): 143 to 1,851 s each on 8 vCPUs (AMD EPYC).", "relaxations with the treatment undone, on the learned potential PET-MAD-S (1.6): 119 s on 16 vCPUs (Intel Xeon).", "HSE06 single points in our DFT code, from r²SCAN+rVV10's states, 2 runs (125 to 126 atoms): 1,237 to 3,069 s each on 32 vCPUs (AMD EPYC 9755, Intel Xeon).", "basin hopping on the learned potentials PET-MAD-XS and PET-MAD-S (1.6), 2 runs (130 atoms): 2,145 to 2,403 s each on 16 vCPUs (AMD EPYC).", "r²SCAN+rVV10 relaxations of a coverage's candidates in our DFT code, with other functionals' single points (130 atoms): 4,052 s on 16 vCPUs (AMD EPYC).", "relaxations with a learned potential, and not DFT, 3 runs (130 atoms): 1 to 3 s each on one shared H100.", "r²SCAN+rVV10 relaxations of the surfaces that products leave behind, in our DFT code, with other functionals' single points (125 atoms): 843 s on 16 vCPUs (AMD EPYC)."]}